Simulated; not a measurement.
{"formula": "SrCa3Mg8", "space_group": "R3m", "property": "surface energy and work function", "of": {"face": "(0 1 -1 2)", "terminations": ["SrCa, with 2 Mg at 0.64 Å beneath it as cut", "6 Mg, with 2 Ca at 1.92 Å beneath it as cut"]}, "method": {"name": "r²SCAN on a slab", "program": "dft", "known_error": "In our r²SCAN tests, work functions were 0.2 eV too low on average and up to 0.7 (37 faces of 16 crystals), and five elements' mean surface energies within 21% of measurement; compounds' are untested."}, "notes": ["The surface stress is rough: in our test on one face of a metal, it went from 0.8 to 1.9 N/m with the mesh and the thickness.", "The cut breaks 17.6 Ca–Mg (3.64 to 3.68 Å), 8.8 Mg–Mg (3.11 to 3.17 Å), 8.8 Sr–Mg (3.68 to 3.71 Å), 1.5 Ca–Ca (3.83 Å) and 1.5 Sr–Ca (3.86 Å) bonds per nm², for the two new faces together.", "The slab's two sides differ, so its energy and stress are their means, and any pair of numbers is in the order of the terminations.", "The slab is bare and stoichiometric. A learned potential (PET-OMat) chose its cut and starting positions, from which r²SCAN relaxed it, with its middle held. A reconstruction may have been missed, and no other thickness was tried."], "structure": {"cell": {"a": 6.272, "c": 30.747}, "sites": [["Sr", "3a", 0, 0, 0], ["Ca", "3a", 0, 0, 0.1258], ["Ca", "3a", 0, 0, 0.4996], ["Ca", "3a", 0, 0, 0.6236], ["Mg", "3a", 0, 0, 0.3121], ["Mg", "3a", 0, 0, 0.8124], ["Mg", "9b", 0.1663, 0.8337, 0.3968], ["Mg", "9b", 0.1674, 0.8326, 0.8946]], "relaxed_in": "r²SCAN", "starting_structure": "a calculated one from the Alexandria database", "slab": {"atoms": 24, "thickness_A": 10.2, "surface_cell": {"a": 6.27, "b": 10.87, "gamma": 90.0}}}, "values": {"mean_surface_energy_J_per_m2": 0.73, "work_function_eV": [2.91, 3.75], "mean_tensile_surface_stress_averaged_over_directions_N_per_m": 0.3, "outer_atoms_move_out_from_slab_middle_A": [{"Ca": -0.17, "Sr": 0.09}, {"Mg": -0.08}]}, "ground_state": {"method": "r²SCAN", "program": "dft", "energy_above_hull_meV_per_atom": 7, "magnetic_order": "none"}, "notes_on_the_results": {"notes": ["Another cut of this face gives 0.74 J/m², as the mean of its two sides."]}, "run_times": {"this_property": ["The learned potential PET-OMat, first guess at the structure, which DFT may not use (12 atoms): 9 s on 4 vCPUs (AMD EPYC).", "The learned potential PET-OMat, screening and relaxations of candidate slabs, 3 runs (at most 112 atoms): from 40 s (1 face) to 2.6 min (12 faces) on 16 vCPUs, summing to 4.5 min.", "r²SCAN relaxation in a fixed cell, 6 runs (cell with vacuum, 4 steps): from 20 s (24 atoms, 36 k-points) to 89 s (48 atoms, 24 k-points) on 16 vCPUs (AMD EPYC), summing to 4.3 min.", "r²SCAN single point, 10 runs: from 13 s (24 atoms, 81 k-points, cell with vacuum) to 2.0 min (24 atoms, 315 k-points) on 16 vCPUs (AMD EPYC), summing to 7.8 min.", "Together these used 4.4 vCPU-hours.", "These runs were for 6 cuts of its faces together."]}}